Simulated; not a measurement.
{"formula": "TiSi2O6", "space_group": "C2/c", "property": "quasiparticle band gap", "method": {"name": "G₀W₀ from r²SCAN with the DFT code's correction for the incomplete basis, without phonons or spin–orbit coupling", "program": "The DFT code, with the basis correction from", "known_error": "In our tests on 28 compounds of Ti, V or Cr, G₀W₀ from r²SCAN with the basis correction and the self-energy's diagonal alone missed 9 measured band gaps by 0.3 eV on average (by 6% in the median) and by 0.9 at worst, and was too wide in 7 and too narrow in 2. It lay from 0.27 eV below to 2.61 eV above the 19 measured optical gaps, which excitons can lower, and differed from them by 32% in the median. Spin–orbit coupling was included in 24 of those tests."}, "notes": ["Excitons absorb light below this gap: by some tens of meV in a covalent semiconductor, by up to several tenths of an eV in an oxide, and by 1 to 4 eV where molecular ions or separate groups, such as NO₂⁻ or VO₄³⁻, hold them.", "Coordinates of k are in the reciprocal axes of the conventional cell."], "caution": "Some of these results are doubtful; see the notes after them.", "structure": {"cell": {"a": 9.615, "b": 8.729, "c": 5.312, "beta": 109.93}, "sites": [["Ti", "4e", 0, 0.1083, 0.25], ["Si", "8f", 0.2017, 0.4164, 0.2499], ["O", "8f", 0.1166, 0.0697, 0.6332], ["O", "8f", 0.1397, 0.2422, 0.2226], ["O", "8f", 0.1419, 0.4931, 0.9574]], "relaxed_in": "r²SCAN", "starting_structure": "a calculated one from the Materials Project"}, "values": {"band_gap_eV": 6.12, "gap_type": "indirect, but nearly direct", "valence_top_at": "Γ", "conduction_bottom_at": "zone-boundary point k = (0.5, 0.5, 0)", "least_direct_gap_eV": 6.14, "least_direct_gap_at": "Γ", "numerical_error_eV": 0.25, "quasiparticle_weight_at_valence_top": 0.77, "quasiparticle_weight_at_conduction_bottom": 0.74, "gap_between_the_same_states_in_r²SCAN_eV": 3.89, "gap_between_the_same_states_with_bare_exchange_eV": 17.3}, "ground_state": {"method": "r²SCAN", "program": "dft", "energy_above_hull_meV_per_atom": 24, "band_gap_eV": 3.88, "magnetic_order": "none"}, "notes_on_the_results": {"notes": ["Other k-points, in another valley or along a flat band, lie so near an edge in energy that whether the gap is direct is too close to tell. Taken at face value, the valence band is 0.03 eV lower at a point near k = (0.2, 0, 0.15) than at Γ, and the conduction band is about as high at a point near k = (0, 0.41, 0) as at the zone-boundary point k = (0.5, 0.5, 0).", "In r²SCAN the conduction-band bottom is at a point near k = (0, 0.42, 0), where G₀W₀'s band is too near its own bottom to tell which is lower.", "On 32 k-points, with the screening and the empty bands cut off at 100 eV, G₀W₀'s gap is an unconverged 6.26 eV between the final edge states. Extrapolating the mesh, from 16 and 32 points, changes that by −0.01 eV. The DFT code's own correction for the incomplete basis, taken from two further runs on that finer mesh, one without it and one with it and with the program's own choice of bands and screening cutoff, changes it by −0.13 eV. The numerical error is about ±0.25 eV, mostly from the basis. The basis's share of that error isn't measured for this crystal, but is taken as 40% of the correction, and at least 0.25 eV.", "The compact d levels of Ti converge very slowly with the basis in GW, so where they form a band edge, the gap rests on the DFT code's correction for that basis, and may be off by a few tenths of an eV. Its accuracy isn't established for Ti, where the error may be larger.", "As is usual, this G₀W₀ takes only the self-energy's diagonal, and linearises the quasiparticle equation. The weights Z are from the runs without the basis correction.", "The DFT code gives the quasiparticle levels and their correction for the basis, and our own scripts extrapolate them in k-points and interpolate them onto a denser mesh of k-points."]}, "run_times": {"this_property": ["G₀W₀@r²SCAN quasiparticle energies with their ground state (18 atoms, 16 k-points, 532 bands, 100 eV screening cutoff): 2.0 min on 4 vCPUs (Intel Xeon).", "G₀W₀@r²SCAN quasiparticle energies with their ground state (18 atoms, 32 k-points, 532 bands, 100 eV screening cutoff): 18 s on 16 vCPUs (AMD EPYC).", "r²SCAN single point with band energies (18 atoms, 48 k-points, bands at 9 k-points): 25 s on 4 vCPUs (Intel Xeon).", "G₀W₀@r²SCAN quasiparticle energies without the basis correction, with their ground state (18 atoms, 32 k-points, 532 bands, 100 eV screening cutoff): 67 s on 4 vCPUs (Intel Xeon).", "G₀W₀@r²SCAN quasiparticle energies with the basis correction, with their ground state (18 atoms, 32 k-points, 350 bands, 100 eV screening cutoff): 68 s on 4 vCPUs (Intel Xeon).", "Together these used 24 vCPU-minutes."]}}